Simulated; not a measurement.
{"formula": "Ag2CO3", "space_group": "P2_1/m", "property": "point defect", "of": {"defect": "O vacancy", "site": ["O", "4f", 0.2915, 0.6348, 0.4066]}, "method": {"name": "r²SCAN supercell at one k-point, searched from several starting structures in PBEsol, corrected for its size, and set against HSE06's band edges", "program": "VASP 6.6.1, with our DFT code for the band edges and the permittivity, and pydefect 0.10.1 for the correction", "known_error": "Seven anion vacancies' levels were 0.6 eV from measured ones on average; formation energies were 0.5 eV off for Schottky and Frenkel pairs, nearly all in halides, and a like calculation of neutral oxygen vacancies was 0.8 eV off."}, "notes": ["Only the nearest neighbours are listed, so longer bonds may be left out.", "The remaining notes are on the crystal's structure and ground state.", "r²SCAN puts Cu's and Ag's filled d levels too high, so such a compound's gap is typically 0.8 to 1.5 eV too narrow, and can close."], "caution": "Some of these results are doubtful; see the notes after them.", "values": {"host_band_gap_eV": 1.88, "stable_charges": [0], "further_charges_may_be_stable": true, "transition_levels": [], "formation_energy_with_fermi_level_at_valence_band_top_eV": {"0": 2.32}, "formation_energy_with_fermi_level_in_mid_gap_eV": 2.32, "growth_for_these_energies": {"chemical_potentials_from_elements_at_0_K_eV": {"O": -1.0}, "in_equilibrium_with": ["elemental Ag", "solid CO₂ from the Materials Project"]}}, "structure": {"cell": {"a": 3.182, "b": 9.643, "c": 4.901, "beta": 93.57}, "sites": [["Ag", "4f", 0.2359, 0.0716, 0.2007], ["C", "2e", 0.7958, 0.25, 0.715], ["O", "2e", 0.9721, 0.25, 0.9607], ["O", "4f", 0.2915, 0.6348, 0.4066]], "relaxed_in": "r²SCAN", "starting_structure": "a measured one from the Crystallography Open Database"}, "ground_state": {"method": "r²SCAN", "program": "our DFT code", "energy_above_hull_meV_per_atom": 0, "magnetic_order": "none"}, "notes_on_the_results": {"notes": ["Charges from +2 to 0 were calculated, in a supercell of 72 atoms whose images lie 9.8 Å apart. There, at one mean-value k-point, away from Γ, VASP relaxed five defect structures with PBEsol, and then, with r²SCAN, the best at each charge that the defect held. A relaxation stops, often at its first step in the second functional, once it is predicted to gain under 4 meV more in the first or 8 meV in the second, and that gain is counted. One that runs out of steps may have up to 50 meV left. The size correction (after Kumagai and Oba) uses a static permittivity taken as 8.9 to 16.7 by axis. In our DFT code's perturbation theory with r²SCAN a polar vibration is too near zero in frequency to fix the permittivity, and that vibration is taken as real and very soft. Of two sites it is on the one that is lowest at a charge of +2, by 0.75 eV in PBEsol. Its other charges were started only there, and on another site its levels may differ.", "Aligned by the mean electrostatic potential, HSE06's valence-band top lies 0.78 eV below r²SCAN's, and its conduction-band bottom 0.30 eV above r²SCAN's, whose gap is 0.80 eV with the supercell's settings. Unless it is said below, a deep level stays put while those edges move, so its depth changes by that edge's shift.", "The defect is neutral at every Fermi level, with no level in the gap.", "At a charge of 0, one Ag atom nearby moves 1.0 Å towards the site, and then has 1 C at 2.12 Å, 1 O at 2.32 Å and 4 Ag at 2.83 to 3.08 Å.", "By these energies the crystal can't form from O₂ at 1000 K and 1 bar (−1.10 eV for O), so the growth that needs the least of that gas is taken, whether or not it is the best.", "No run was made at a negative charge, since the search stops where PBEsol shows no level of the defect's own for more electrons, so such a state isn't ruled out."]}, "run_times": {"this_property": ["Our DFT code, r²SCAN single point (12 atoms, 56 k-points): 8 s on 4 vCPUs (Intel Xeon 6975P-C).", "Our DFT code, HSE06 single point with band energies (12 atoms, 108 k-points, bands at 5 k-points): 65 s on 16 vCPUs (AMD EPYC).", "Our DFT code, r²SCAN single point with band energies (12 atoms, 135 k-points, bands at 4 k-points): 7 s on 4 vCPUs (Intel Xeon).", "Our DFT code, r²SCAN DFPT Γ-point phonons, permittivity and Born charges with their ground state (12 atoms, 96 k-points, further k-points of its own for the field's response): 5.8 min on 4 vCPUs (Intel Xeon Platinum 8375C).", "Our DFT code, r²SCAN DFPT Γ-point phonons with their ground state (12 atoms, 432 k-points): 5 s on one H100 GPU.", "pydefect, finite-size charge corrections, 4 runs: 2 to 3 s each on 4 vCPUs, summing to 10 s.", "Its runs, timed or not, include those on the perfect crystal, and any on an element, but not those behind its hull of competing phases."]}}